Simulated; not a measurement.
{"formula": "PdRhSe4", "space_group": "P2/m", "property": "orbital make-up of the electronic states", "method": {"name": "r²SCAN+rVV10, with Löwdin's projections of the states", "program": "our DFT code", "known_error": "In our tests on 61 crystals, our DFT code and VASP agreed within 0.05 eV on a centre and 1 point on a share nine times in ten, but another choice of orbitals often changes a share by 10 to 60% of itself, and typically moves a centre by 0.1 eV, or by 0.3 for an early metal's d and 0.7 for a metal's p."}, "notes": ["Our DFT code projects the states on free atoms' orbitals, made orthogonal by Löwdin's method, and our own script averages over energy, so counts and shares are approximate.", "A shell's centre is the mean energy of the middle 80% of its filled states, over all its element's atoms, and its marks are the means around their 10% and 90% points. Its count includes its share of the bonds, so a formally empty shell has one too.", "Energies are from the Fermi level, and states are counted down to −12 eV, or −17 for Se 4p. A shell may have gaps between its marks, so its centre is a mean and needn't be a level. Weight in a distant band can pull a mark far out, and the centre too.", "Densities of states are of both spins, and are converged to about 5%, except beside narrow peaks and in dips. Those at the Fermi level are averaged over about 0.1 eV, so beside a steep edge they take in its tail.", "The rest of the states lies in shells that aren't named, such as most elements' outer s, or in no orbital, as between the atoms. Most metals' empty p shells aren't projected on, so their neighbours' counts and shares take in part of that weight.", "These states are calculated without spin–orbit coupling, which would split Se 4p."], "values": {"filled_shells": {"Pd 4d": {"electrons_per_atom": 8.7, "centre_eV": -3.72, "lower_mark_eV": -5.5, "upper_mark_eV": -1.9}, "Rh 4d": {"electrons_per_atom": 7.9, "centre_eV": -2.65, "lower_mark_eV": -5.0, "upper_mark_eV": -0.9}, "Se 4p": {"electrons_per_atom": 4.2, "centre_eV": -3.34, "lower_mark_eV": -5.8, "upper_mark_eV": -0.7}}, "states_at_the_fermi_level_per_eV_per_atom": 0.27, "mean_states_per_eV_per_atom_in_ranges_from_the_fermi_level": {"−1.5 to 0 eV": 0.75, "−0.3 to 0 eV": 0.37, "0 to 0.3 eV": 0.26, "0 to 1.5 eV": 0.37}, "shares_at_the_fermi_level_percent": {"Se 4p": 68, "Rh 4d": 18, "Pd 4d": 9, "the rest": 6}, "states_at_the_fermi_level_per_eV_per_atom_of_its_element": {"Pd 4d": 0.14, "Rh 4d": 0.29, "Se 4p": 0.27}}, "structure": {"cell": {"a": 4.957, "b": 3.708, "c": 6.421, "beta": 91.68}, "sites": [["Pd", "1a", 0, 0, 0], ["Rh", "1f", 0, 0.5, 0.5], ["Se", "2m", 0.2636, 0, 0.3497], ["Se", "2n", 0.2555, 0.5, 0.835]], "relaxed_in": "r²SCAN+rVV10", "starting_structure": "a calculated one from the Alexandria database"}, "ground_state": {"method": "r²SCAN+rVV10", "program": "our DFT code", "energy_above_hull_meV_per_atom": 18, "magnetic_order": "none"}, "notes_on_the_results": {"notes": ["Within 1.5 eV of the Fermi level the density of states, per eV and atom and averaged over about 0.1 eV, is highest (1.07) at the lower end of that range. Within 1.5 eV of the Fermi level it is lowest (0.21) at +0.55 eV."]}, "run_times": {"this_property": ["Our DFT code, r²SCAN+rVV10 single point with density of states (6 atoms, 420 k-points, 2,340-point k-mesh for the density of states): 27 s on 16 vCPUs (AMD EPYC)."]}}